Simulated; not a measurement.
{"formula": "Cu3PS4", "space_group": "Pmn2_1", "property": "point defect", "of": {"defect": "interstitial H"}, "method": {"name": "r²SCAN supercell at one k-point, searched from several starting structures in PBEsol, corrected for its size, and set against HSE06's band edges", "program": "VASP 6.6.1, with our DFT code for the band edges and the permittivity, and pydefect 0.10.1 for the correction", "known_error": "Hydrogen's levels were 0.07 eV from measured ones on average in eight semiconductors; formation energies were 0.5 eV off for Schottky and Frenkel pairs, nearly all in halides, and a like calculation of neutral oxygen vacancies was 0.8 eV off."}, "notes": ["Charges from +1 to −1 were calculated, in a supercell of 64 atoms whose images lie 11.3 Å apart. There, at one mean-value k-point, away from Γ, VASP relaxed 13 defect structures with PBEsol, and then, with r²SCAN, the best at each charge that the defect held. A relaxation stops, often at its first step in the second functional, once it is predicted to gain under 4 meV more in the first or 8 meV in the second, and that gain is counted. One that runs out of steps may have up to 50 meV left. The size correction (after Kumagai and Oba) uses a static permittivity of 9.6 to 10.2 by axis.", "H₂ is taken as no richer than at 1000 K and 1 bar, and all else is at 0 K. Steam and hydrogen's other gaseous compounds are counted only as solids at 0 K, so in a crystal that hydrogen reduces easily the true formation energy is higher.", "Only its likeliest places were calculated, so a lower one may have been missed. Only the nearest neighbours are listed, so longer bonds may be left out.", "The remaining notes are on the crystal's structure and ground state.", "r²SCAN puts Cu's and Ag's filled d levels too high, so such a compound's gap is typically 0.6 to 1.1 eV too narrow, and can close."], "caution": "Some of these results are doubtful; see the notes after them.", "structure": {"cell": {"a": 7.22, "b": 6.291, "c": 6.038}, "sites": [["Cu", "2a", 0, 0.1514, 0], ["Cu", "4b", 0.2471, 0.3248, 0.4924], ["P", "2a", 0, 0.8256, 0.5027], ["S", "2a", 0, 0.1355, 0.6231], ["S", "2a", 0, 0.8213, 0.158], ["S", "4b", 0.2372, 0.668, 0.6183]], "relaxed_in": "r²SCAN", "starting_structure": "a measured one from the Crystallography Open Database"}, "values": {"host_band_gap_eV": 2.24, "stable_charges": null, "transition_levels": [{"charges": "+1/-1", "above_valence_band_eV": null, "below_conduction_band_eV": null}], "formation_energy_with_fermi_level_at_valence_band_top_eV": {"+1": null, "0": 2.34, "-1": 2.99}, "formation_energy_with_fermi_level_in_mid_gap_eV": 1.87, "growth_for_these_energies": {"favours_the_defect": "most", "chemical_potentials_from_elements_at_0_K_eV": {"H": -0.71}, "in_equilibrium_with": ["H₂ gas at 1000 K and 1 bar"]}}, "ground_state": {"method": "r²SCAN", "program": "our DFT code", "energy_above_hull_meV_per_atom": 0, "magnetic_order": "none"}, "notes_on_the_results": {"notes": ["Aligned by the mean electrostatic potential, HSE06's valence-band top lies 0.69 eV below r²SCAN's, and its conduction-band bottom 0.15 eV above r²SCAN's, whose gap is 1.40 eV with the supercell's settings. Unless it is said below, a deep level stays put while those edges move, so its depth changes by that edge's shift.", "At a charge of +1, it has 2 Cu at 1.61 Å. At a charge of −1, it has 1 P at 1.42 Å.", "The following capture's numbers are only for information, and aren't settled, since the energy of one of its two charges isn't. At a charge of +1 the defect can capture an electron from the conduction-band bottom, which frees 1.20 eV. The atoms then move, by 2.2 amu^½ Å in mass-weighted distance, and give 0.16 eV to phonons, so the emission peaks at 1.04 eV. Of that relaxation, 0.03 eV is the correction for the cell's size, mostly for the ions' polarisation beyond it. The motion and its forces are only those within the cell. By the forces that set off that motion, the phonons' mean energy is 69 meV. That makes the band 0.25 eV wide at half its height in the cold, and 0.27 eV at 300 K. The classical barrier to capture and the Huang–Rhys factor are too sensitive to the small forces that were left on the initial structure to be given. Any error in HSE06's gap passes into these energies. This capture is at the level (+1/0), 1.04 eV above the valence-band top and 1.20 eV below the conduction-band bottom. That isn't among the levels above, since the state at a charge of 0 seems to miss being stable by 0.20 eV (which isn't settled) where it comes nearest. In that state, with one unpaired electron and 61% of the atoms' spin on two Cu and one H, it has 2 Cu at 1.64 Å. Stiff modes rule the phonons' mean energy, and far softer ones the atoms' motion, so a Huang–Rhys factor made from that energy couldn't be trusted. In our tests in GaN, this method's emission peaks were 0.15 to 0.9 eV too low.", "This method gives each carrier all of its band edge's move from r²SCAN to HSE06, or none of it, though a carrier may really take a part. Carriers that several atoms near the defect share are given none, which may leave the calculated state too low at a charge of +1. So the energy at a charge of +1 turns on that, and isn't settled. That leaves the list of stable charges and the level (+1/−1) unsettled.", "These numbers aren't settled, and are only for information. The charges that came out stable are +1 and −1. With the Fermi level at the valence-band top, the formation energy came out at 1.30 eV at a charge of +1. Counted from the valence-band top, the runs put the level (+1/−1) at 0.85 eV."]}, "run_times": {"this_property": ["Our DFT code, r²SCAN single point (16 atoms, 36 k-points): 8 s on 4 vCPUs (AMD EPYC).", "Our DFT code, HSE06 single point with band energies (16 atoms, 54 k-points, bands at 3 k-points): 85 s on 16 vCPUs (AMD EPYC).", "Our DFT code, r²SCAN single point with band energies (16 atoms, 64 k-points, bands at 4 k-points): 13 s on 4 vCPUs (AMD EPYC).", "Our DFT code, r²SCAN DFPT Γ-point phonons, permittivity and Born charges with their ground state (16 atoms, 96 k-points, further k-points of its own for the field's response): 80 s on 16 vCPUs (AMD EPYC).", "pydefect, finite-size charge corrections, 14 runs: 2 to 3 s each on 4 vCPUs, summing to 31 s.", "Its runs, timed or not, include those on the perfect crystal, and any on an element, but not those behind its hull of competing phases."]}}